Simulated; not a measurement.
{"formula": "Tl2Hg3S4", "space_group": "C2/c", "property": "relaxed structure and ground state", "method": {"name": "MS2", "program": "VASP 6.6.1", "in_general": "The crystal is relaxed with density functional theory in VASP, a plane-wave PAW code, using MS2, a meta-GGA functional, with spin. DFT starts from a learned potential's guess (PET-MAD or PET-OMat) where that lies near the starting structure, and from the starting structure too where the guess goes far. A few collinear magnetic orders are tried wherever a moment survives, and the relaxation keeps the starting symmetry unless such an order lowers it. All this is at 0 K, for perfectly ordered crystals, without zero-point energy, spin–orbit coupling, a Hubbard U or long-range dispersion forces. VASP gives the energies, forces and stresses, and our own optimiser moves the atoms and the cell, with the stress corrected for the finite cutoff. In our tests, runs on one structure settled in states up to 0.17 eV per atom apart, and volumes were up to 8% too small.", "caveats": ["Spin–orbit coupling, which is left out, may narrow this gap. In our tests on 202 insulators with thallium, pooled over methods from PBE and r²SCAN to hybrids and G₀W₀, it took 0.15 eV off the gap in the median, and up to 1.0."]}, "values": {"volume_Å3_per_atom": 26.03, "density_g_per_cm3": 8.07, "formation_energy_eV_per_atom": -0.211, "band_gap_eV": 1.86, "least_direct_gap_eV": 1.89, "magnetic_order": "none"}, "structure": {"cell": {"a": 11.698, "b": 6.697, "c": 13.173, "beta": 114.75}, "sites": [["Tl", "8f", 0.1766, 0.0807, 0.0526], ["Hg", "4e", 0, 0.1253, 0.25], ["Hg", "8f", 0.0555, 0.3864, 0.653], ["S", "8f", 0.0867, 0.348, 0.426], ["S", "8f", 0.178, 0.1127, 0.7537]], "relaxed_in": "MS2", "starting_structure": "a measured one from the Crystallography Open Database", "before_relaxation": {"space_group": "C2/c", "cell": {"a": 11.493, "b": 6.695, "c": 12.937, "beta": 114.98}, "sites": [["Tl", "8f", 0.174, 0.0785, 0.0494], ["Hg", "4e", 0, 0.1252, 0.25], ["Hg", "8f", 0.0616, 0.3869, 0.6522], ["S", "8f", 0.0871, 0.3527, 0.4256], ["S", "8f", 0.1787, 0.1093, 0.7566]]}}, "measured": ["Measured at an unlisted temperature: a = 11.493 Å, b = 6.695 Å, c = 12.937 Å and β = 114.98° (Johnsen et al., Chemistry of Materials, 2011; COD 4000817). The relaxed volume is 3.9% larger. In the measured cell, the relaxed fractional coordinates put every atom within 0.08 Å of its measured place."], "notes_on_the_results": {"notes": ["Relaxed Tl₂Hg₃S₄: space group C2/c, 18 atoms in the primitive cell, 26.03 Å³ per atom, 8.07 g/cm³", "Neighbours: Tl has 4 S at 2.94 to 3.27 Å, 1 Tl at 3.46 Å and 1 Hg at 3.57 Å [TlS₄, all to one side, with angles of 72 to 159°; 1 more S at 3.67 Å]. Hg1 has 4 S (2 at 2.58 and 2 at 2.61 Å) [HgS₄ tetrahedron, angles 105 to 112°]. Hg2 has 4 S (2 at 2.36, 1 at 3.17 and 1 at 3.21 Å, the nearest two 169° apart), 1 Hg at 3.32 Å and 1 Tl at 3.57 Å [HgS₄, with angles of 84 to 169°]. S1 has 3 Hg (1 at 2.36, 1 at 2.58 and 1 at 3.17 Å, the nearest two 96° apart) and 2 Tl at 3.09 and 3.27 Å. S2 has 3 Hg (1 at 2.36, 1 at 2.61 and 1 at 3.21 Å, the nearest two 100° apart) and 2 Tl at 2.94 and 3.16 Å.", "Formation energy: −0.211 eV per atom, from hcp Tl (space group P6_3/mmc), solid Hg (space group R-3m) and orthorhombic S₈ (space group Fddd).", "Magnetism: no moments survive from a start with parallel spins.", "Band gap (MS2): 1.86 eV, indirect, from the zone-boundary point k = (0.5, 0.5, 0) to Γ. The least direct gap is 1.89 eV, at the zone-boundary point k = (0.5, 0.5, 0). Spin–orbit coupling, which is left out, may narrow this gap. In our tests on 202 insulators with thallium, pooled over methods from PBE and r²SCAN to hybrids and G₀W₀, it took 0.15 eV off the gap in the median, and up to 1.0. Here k is in the reciprocal axes of the conventional cell."]}, "run_times": {"this_calculation": ["VASP, MS2 single point (18 atoms, 15 k-points, spin-polarised, light settings): 8.2 min on 4 vCPUs (Intel Xeon).", "The learned potential PET-OMat, finite-difference Hessian to precondition DFT's relaxation, 2 runs (18 atoms): 10 s each on 4 vCPUs (AMD EPYC).", "VASP, MS2 relaxation, 2 runs (18 atoms): 12 min (15 k-points, 5 steps) and 13 min (50 k-points, 3 steps) on 16 vCPUs (AMD EPYC).", "VASP, MS2 single point with band energies (18 atoms, 24 k-points, bands at 113 k-points): 22 min on 16 vCPUs (Intel Xeon).", "Together these used 13 vCPU-hours."]}}